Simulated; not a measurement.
{"material": "RuSb on ZnO(0001)", "family": "contacts to zinc oxide and gallium oxide", "design": {"semiconductor": "ZnO", "face": "(0001)", "contact": "RuSb"}, "name": "RuSb on ZnO(0001)", "semiconductor": "ZnO", "semiconductor_face": "(0001)", "contact": "RuSb", "contact_structure": "relaxed from COD 9009912", "contact_space_group": "Pnma", "spin": "none, so any magnetic order is left out", "terminating_element": null, "segregated_element": null, "method": "Periodic cells of alternating semiconductor and contact, each with two interfaces and its own orientation of the contact, which takes the strain. The learned potential PET-MAD chose each cell's endings and arrangement. Our DFT code then relaxed all but the semiconductor's middle in r²SCAN (PAW, 480 eV). A barrier joins r²SCAN's Fermi level to the bulk's HSE06 band edges through the electrostatic potential in that middle, with spin–orbit coupling in the valence edge. It is the named face's, and the interface energy is the mean of that face's and the opposite one's. The interface energy is against the bulk semiconductor and the strained contact, whose strain energy is the learned potential's, at the chemical potentials given, which are in the middle of any range that is left free, and against the pure element for any added atoms. That with no reservoir has each cell at the potentials that favour it least, of those that the two crystals allow. A relaxation has settled once its forces are under 0.12 eV/Å and the next step promises under 0.03 eV, or once they are under 0.35 eV/Å and two steps have gained under 0.03 eV.", "check_against_measurements": {"summary": "This method failed its comparison with measurements on such contacts. Against published electron barriers of 28 contacts on ZnO and β-Ga₂O₃, it was 0.57 eV off (root mean square), and 0.28 eV too low on average. The difference between two contacts was 0.75 eV off, which is worse than the 0.25 eV of predicting none, as it makes barriers vary with the metal far more than measured ones do. Compounds and interface energies are unchecked. That comparison came before the search was made to favour stoichiometric faces, and a rerun of most of its cases was still worse than predicting none. The calculated gaps of ZnO and β-Ga₂O₃ are only 2.50 and 4.19 eV, against a measured 3.35 (as quoted in Allen's thesis, University of Canterbury, 2008) and 4.88 (as quoted by Mock et al., Physical Review B 96, 245205, 2017), so hole barriers are probably too low. So these values are this method's, and aren't known to be a real contact's.", "properties": {}}, "notes": ["with one cell, the barrier is that of the arrangement found, and another search could give a different one", "on this polar face the barrier is rough, as the potential's slope in the semiconductor's middle is followed in a straight line to the face", "every interface is clean and at 0 K; the search lets the outer 3 to 4 Å of each crystal mix, which for a reactive metal can take up most or all of the contact, as that may be only 11 Å thick", "the search is short and can miss the lowest arrangement, and the barriers have no image lowering or band bending", "the k-mesh is shifted to leave out the zone's centre, so states at a band's very edge aren't sampled; a negative barrier means that the Fermi level lies in the band, and its size is rough", "VASP supplied the band edges' small steps from the k-mesh to the true extrema, and the spin–orbit shift", "in choosing the cells, any more or less O than a stoichiometric face has was priced at whichever end of the semiconductor's range of chemical potentials favours it least", "the search could add or remove outer atoms, so the element that meets the contact needn't be the one that usually ends this face"], "caution": "Some of these results are doubtful; see the notes after them.", "electron_barrier_eV": -0.16, "hole_barrier_eV": 2.65, "hse06_band_gap_eV": 2.5, "interface_energy_J_per_m2": 1.08, "interface_energy_with_no_reservoir_J_per_m2": 1.17, "values_are": "means over the cells", "cells_without_a_result": 0, "barrier_standard_error_eV": 0.27, "barrier_standard_error_is": "from the 0.27 eV by which such a contact's cells usually scatter", "chemical_potentials_against_the_elements_eV": {"Zn": -1.64, "O": -1.64, "Ru": -0.15, "Sb": -0.15}, "cells": [{"contact_face": "(100)", "contact_strains_percent": [-1.8, -2.1], "area_angstrom2": 72.7, "formula": "O72Ru30Sb36Zn72", "electron_barrier_eV": -0.16, "hole_barrier_eV": 2.65, "interface_energy_J_per_m2": 1.08, "rough_electron_barrier_at_the_opposite_face_eV": 0.12, "k_mesh": [4, 2, 1], "largest_force_eV_per_angstrom": 0.076, "relaxation_settled": true, "thickest_mixed_layer_angstrom": 0.0, "contact_atoms": 66, "contact_atoms_over_3.6_angstrom_from_the_semiconductors": 54, "structure_from_the_learned_potential": {"lattice_angstrom": [[6.478, 0.0, 0.0], [0.0, 11.219, 0.0], [-2.037, -2.822, 41.407]], "species": ["Sb", "Sb", "Sb", "Ru", "Ru", "Ru", "Ru", "Ru", "Ru", "Sb", "Sb", "Sb", "Sb", "Sb", "Sb", "O", "O", "O", "O", "O", "O", "O", "O", "Zn", "Zn", "Zn", "Zn", "Zn", "Zn", "Zn", "Zn", "O", "O", "O", "O", "O", "O", "O", "O", "Zn", "Zn", "Zn", "Zn", "Zn", "Zn", "Zn", "Zn", "O", "O", "O", "O", "O", "O", "O", "O", "Zn", "Zn", "Zn", "Zn", "Zn", "Zn", "Zn", "Zn", "O", "O", "O", "O", "O", "O", "O", "O", "Zn", "Zn", "Zn", "Zn", "Zn", "Zn", "Zn", "Zn", "O", "O", "O", "O", "O", "O", "O", "O", "Zn", "Zn", "Zn", "Zn", "Zn", "Zn", "Zn", "Zn", "O", "O", "O", "O", "O", "O", "O", "O", "Zn", "Zn", "Zn", "Zn", "Zn", "Zn", "Zn", "Zn", "O", "O", "O", "O", "O", "O", "O", "O", "Zn", "Zn", "Zn", "Zn", "Zn", "Zn", "Zn", "Zn", "O", "O", "O", "O", "O", "O", "O", "O", "Zn", "Zn", "Zn", "Zn", "Zn", "Zn", "Zn", "Zn", "O", "O", "O", "O", "O", "Zn", "O", "O", "Zn", "O", "Zn", "Zn", "Zn", "Zn", "Zn", "Zn", "Sb", "Sb", "Sb", "Sb", "Sb", "Sb", "Ru", "Ru", "Ru", "Ru", "Ru", "Ru", "Sb", "Sb", "Sb", "Sb", "Sb", "Sb", "Ru", "Ru", "Ru", "Ru", "Ru", "Ru", "Sb", "Sb", "Sb", "Sb", "Sb", "Sb", "Ru", "Ru", "Ru", "Ru", "Ru", "Ru", "Sb", "Sb", "Sb", "Sb", "Sb", "Sb", "Ru", "Ru", "Ru", "Ru", "Ru", "Ru", "Sb", "Sb", "Sb"], "cartesian_positions_angstrom": [[1.544, 1.776, -15.624], [1.427, 5.617, -15.678], [1.556, 9.461, -15.657], [3.92, 5.616, -14.513], [3.961, 9.575, -14.443], [3.951, 1.653, -14.433], [0.083, 7.607, -14.406], [0.075, 3.637, -14.381], [0.089, -0.003, -14.212], [2.582, 7.568, -13.418], [2.58, 3.673, -13.4], [2.53, 11.218, -13.045], [5.93, 5.633, -12.911], [5.715, 9.249, -12.654], [5.697, 1.974, -12.645], [3.089, 11.236, -10.934], [6.402, 5.625, -10.889], [4.978, 8.549, -10.81], [4.966, 2.691, -10.785], [1.657, 8.428, -10.746], [1.638, 2.829, -10.716], [3.268, 5.621, -10.663], [6.389, 0.034, -10.516], [3.265, 7.483, -10.222], [3.216, 1.887, -10.172], [1.67, 4.685, -10.191], [4.788, 4.61, -10.135], [1.503, 10.241, -10.103], [0.098, 7.496, -10.103], [4.724, 10.426, -10.045], [0.182, 1.848, -9.924], [3.255, 1.865, -8.192], [3.271, 7.5, -8.205], [4.876, 4.643, -8.176], [1.609, 4.695, -8.187], [6.479, 7.466, -8.161], [4.795, 10.291, -8.104], [1.609, 10.281, -8.12], [0.024, 1.882, -8.0], [3.246, 5.628, -7.583], [6.453, 11.191, -7.496], [1.651, 8.397, -7.531], [1.667, 2.85, -7.496], [4.861, 8.408, -7.51], [6.476, 5.593, -7.51], [4.848, 2.799, -7.48], [3.188, 0.022, -7.469], [-0.008, -0.007, -5.52], [3.227, 11.225, -5.512], [1.634, 2.819, -5.528], [6.478, 5.61, -5.542], [4.854, 2.81, -5.517], [3.244, 5.614, -5.586], [1.625, 8.405, -5.554], [4.862, 8.412, -5.54], [4.849, 10.28, -4.9], [1.608, 10.27, -4.902], [6.487, 1.871, -4.912], [4.85, 4.685, -4.906], [3.239, 1.874, -4.888], [1.631, 4.691, -4.907], [6.482, 7.479, -4.906], [3.242, 7.47, -4.91], [4.858, 10.284, -2.929], [1.619, 10.284, -2.929], [6.478, 1.87, -2.929], [4.858, 4.675, -2.929], [3.239, 1.87, -2.929], [1.619, 4.675, -2.929], [6.478, 7.48, -2.929], [3.239, 7.48, -2.929], [0.0, 0.0, -2.296], [3.239, 11.219, -2.296], [1.619, 2.805, -2.296], [6.478, 5.61, -2.296], [4.858, 2.805, -2.296], [3.239, 5.61, -2.296], [1.619, 8.415, -2.296], [4.858, 8.415, -2.296], [0.0, 0.0, -0.316], [3.239, 11.219, -0.316], [1.619, 2.805, -0.316], [6.478, 5.61, -0.316], [4.858, 2.805, -0.316], [3.239, 5.61, -0.316], [1.619, 8.415, -0.316], [4.858, 8.415, -0.316], [4.858, 10.284, 0.316], [1.619, 10.284, 0.316], [6.478, 1.87, 0.316], [4.858, 4.675, 0.316], [3.239, 1.87, 0.316], [1.619, 4.675, 0.316], [6.478, 7.48, 0.316], [3.239, 7.48, 0.316], [4.858, 10.284, 2.296], [1.619, 10.284, 2.296], [6.478, 1.87, 2.296], [4.858, 4.675, 2.296], [3.239, 1.87, 2.296], [1.619, 4.675, 2.296], [6.478, 7.48, 2.296], [3.239, 7.48, 2.296], [0.0, 0.0, 2.929], [3.239, 11.219, 2.929], [1.619, 2.805, 2.929], [6.478, 5.61, 2.929], [4.858, 2.805, 2.929], [3.239, 5.61, 2.929], [1.619, 8.415, 2.929], [4.858, 8.415, 2.929], [0.008, 0.004, 4.92], [3.238, 11.213, 4.93], [1.618, 2.798, 4.917], [6.474, 5.6, 4.92], [4.848, 2.801, 4.926], [3.243, 5.615, 4.93], [1.614, 8.426, 4.926], [4.857, 8.42, 4.911], [4.87, 10.286, 5.513], [1.615, 10.292, 5.545], [6.473, 1.87, 5.52], [4.858, 4.666, 5.526], [3.229, 1.862, 5.527], [1.621, 4.664, 5.503], [6.469, 7.475, 5.493], [3.238, 7.494, 5.507], [6.455, 7.454, 7.485], [4.903, 10.283, 7.51], [6.462, 1.882, 7.517], [1.63, 4.657, 7.502], [3.238, 7.524, 7.51], [3.213, 1.848, 7.534], [4.862, 4.658, 7.541], [1.608, 10.301, 7.566], [3.232, 5.64, 8.024], [1.574, 8.399, 8.066], [3.283, 11.189, 8.093], [0.024, 5.602, 8.084], [4.833, 2.773, 8.108], [6.464, 0.041, 8.162], [4.879, 8.425, 8.128], [1.599, 2.797, 8.136], [3.258, 5.695, 10.032], [1.492, 8.394, 10.073], [3.338, 11.1, 10.101], [0.037, 5.56, 10.102], [4.902, 8.426, 10.118], [4.839, 4.673, 10.448], [1.576, 2.804, 10.133], [4.76, 2.776, 10.135], [1.624, 10.283, 10.469], [0.026, 0.111, 10.192], [3.213, 7.559, 10.639], [3.16, 1.773, 10.714], [1.681, 4.678, 10.735], [6.421, 7.406, 10.873], [4.976, 10.254, 10.915], [6.42, 1.975, 10.94], [2.833, 8.334, 13.111], [2.646, 0.97, 13.202], [2.562, 4.73, 13.22], [6.066, 6.663, 13.534], [5.813, 10.182, 13.622], [5.926, 2.786, 13.623], [1.93, 10.137, 14.747], [4.58, 4.868, 14.819], [1.967, 6.685, 14.902], [1.941, 2.836, 14.875], [4.553, 8.229, 15.0], [4.521, 0.906, 14.932], [0.516, 0.896, 15.97], [0.518, 4.73, 16.038], [0.464, 8.407, 16.18], [3.766, 10.254, 16.697], [3.804, 2.842, 16.652], [3.777, 6.492, 16.855], [1.283, 10.363, 17.843], [1.321, 2.782, 17.815], [1.285, 6.475, 17.926], [5.192, 0.983, 17.912], [5.203, 4.58, 17.95], [5.14, 8.438, 18.036], [2.76, 0.976, 19.049], [2.712, 4.589, 19.121], [2.622, 8.439, 19.101], [5.913, 10.364, 19.733], [6.036, 2.768, 19.74], [5.886, 6.476, 19.764], [1.923, 10.407, 20.841], [1.963, 2.731, 20.95], [1.925, 6.474, 20.857], [4.536, 1.027, 20.998], [4.549, 4.538, 20.992], [4.52, 8.436, 20.924], [0.5, 0.927, 22.195], [0.546, 4.644, 22.157], [0.547, 8.429, 21.97], [3.751, 10.276, 22.69], [3.798, 2.789, 22.888], [3.781, 6.543, 22.67], [1.299, 10.152, 23.872], [1.299, 2.792, 23.966], [1.314, 6.664, 23.85], [5.157, 0.806, 24.049], [5.178, 4.773, 24.02], [5.211, 8.422, 23.927], [2.64, 0.825, 25.131], [2.649, 4.767, 25.108], [2.834, 8.405, 25.082]]}, "structure_relaxed_in_r2scan": {"lattice_angstrom": [[6.478, 0.0, 0.0], [0.0, 11.219, 0.0], [-1.951, -2.821, 41.352]], "species": ["Sb", "Sb", "Sb", "Ru", "Ru", "Ru", "Ru", "Ru", "Ru", "Sb", "Sb", "Sb", "Sb", "Sb", "Sb", "O", "O", "O", "O", "O", "O", "O", "O", "Zn", "Zn", "Zn", "Zn", "Zn", "Zn", "Zn", "Zn", "O", "O", "O", "O", "O", "O", "O", "O", "Zn", "Zn", "Zn", "Zn", "Zn", "Zn", "Zn", "Zn", "O", "O", "O", "O", "O", "O", "O", "O", "Zn", "Zn", "Zn", "Zn", "Zn", "Zn", "Zn", "Zn", "O", "O", "O", "O", "O", "O", "O", "O", "Zn", "Zn", "Zn", "Zn", "Zn", "Zn", "Zn", "Zn", "O", "O", "O", "O", "O", "O", "O", "O", "Zn", "Zn", "Zn", "Zn", "Zn", "Zn", "Zn", "Zn", "O", "O", "O", "O", "O", "O", "O", "O", "Zn", "Zn", "Zn", "Zn", "Zn", "Zn", "Zn", "Zn", "O", "O", "O", "O", "O", "O", "O", "O", "Zn", "Zn", "Zn", "Zn", "Zn", "Zn", "Zn", "Zn", "O", "O", "O", "O", "O", "O", "O", "O", "Zn", "Zn", "Zn", "Zn", "Zn", "Zn", "Zn", "Zn", "O", "O", "O", "O", "O", "Zn", "O", "O", "Zn", "O", "Zn", "Zn", "Zn", "Zn", "Zn", "Zn", "Sb", "Sb", "Sb", "Sb", "Sb", "Sb", "Ru", "Ru", "Ru", "Ru", "Ru", "Ru", "Sb", "Sb", "Sb", "Sb", "Sb", "Sb", "Ru", "Ru", "Ru", "Ru", "Ru", "Ru", "Sb", "Sb", "Sb", "Sb", "Sb", "Sb", "Ru", "Ru", "Ru", "Ru", "Ru", "Ru", "Sb", "Sb", "Sb", "Sb", "Sb", "Sb", "Ru", "Ru", "Ru", "Ru", "Ru", "Ru", "Sb", "Sb", "Sb"], "cartesian_positions_angstrom": [[1.411, 1.812, -15.602], [1.391, 5.616, -15.716], [1.404, 9.435, -15.629], [3.829, 5.624, -14.422], [3.821, 9.516, -14.408], [3.824, 1.733, -14.391], [0.033, 7.515, -14.366], [0.024, 3.718, -14.347], [0.027, 0.015, -14.114], [2.472, 7.546, -13.427], [2.473, 3.709, -13.412], [2.482, 11.226, -13.068], [5.852, 5.627, -12.836], [5.647, 9.227, -12.709], [5.639, 2.007, -12.68], [3.077, 11.231, -10.924], [6.379, 5.619, -10.828], [5.003, 8.557, -10.81], [4.979, 2.681, -10.773], [1.689, 8.397, -10.742], [1.662, 2.853, -10.707], [3.278, 5.622, -10.597], [6.398, 0.027, -10.446], [3.31, 7.492, -10.194], [3.227, 1.872, -10.185], [1.658, 4.704, -10.174], [4.784, 4.58, -10.09], [1.511, 10.223, -10.121], [0.107, 7.506, -10.102], [4.715, 10.431, -10.055], [0.204, 1.852, -9.941], [3.262, 1.86, -8.188], [3.287, 7.501, -8.178], [4.877, 4.634, -8.134], [1.605, 4.698, -8.163], [6.488, 7.468, -8.151], [4.791, 10.29, -8.104], [1.616, 10.269, -8.123], [0.039, 1.887, -8.005], [3.247, 5.627, -7.58], [6.458, 11.192, -7.53], [1.661, 8.396, -7.529], [1.679, 2.848, -7.5], [4.876, 8.418, -7.503], [6.475, 5.598, -7.501], [4.859, 2.78, -7.475], [3.187, 0.017, -7.472], [-0.005, -0.008, -5.535], [3.228, 11.225, -5.508], [1.64, 2.819, -5.524], [6.478, 5.611, -5.529], [4.86, 2.805, -5.507], [3.246, 5.614, -5.575], [1.63, 8.405, -5.545], [4.869, 8.415, -5.528], [4.855, 10.288, -4.906], [1.607, 10.273, -4.908], [6.495, 1.867, -4.919], [4.852, 4.682, -4.91], [3.242, 1.874, -4.891], [1.633, 4.691, -4.91], [6.488, 7.482, -4.907], [3.248, 7.473, -4.912], [4.858, 10.284, -2.929], [1.619, 10.284, -2.929], [6.478, 1.87, -2.929], [4.858, 4.675, -2.929], [3.239, 1.87, -2.929], [1.619, 4.675, -2.929], [6.478, 7.48, -2.929], [3.239, 7.48, -2.929], [0.0, 0.0, -2.296], [3.239, 11.219, -2.296], [1.619, 2.805, -2.296], [6.478, 5.61, -2.296], [4.858, 2.805, -2.296], [3.239, 5.61, -2.296], [1.619, 8.415, -2.296], [4.858, 8.415, -2.296], [0.0, 0.0, -0.316], [3.239, 11.219, -0.316], [1.619, 2.805, -0.316], [6.478, 5.61, -0.316], [4.858, 2.805, -0.316], [3.239, 5.61, -0.316], [1.619, 8.415, -0.316], [4.858, 8.415, -0.316], [4.858, 10.284, 0.316], [1.619, 10.284, 0.316], [6.478, 1.87, 0.316], [4.858, 4.675, 0.316], [3.239, 1.87, 0.316], [1.619, 4.675, 0.316], [6.478, 7.48, 0.316], [3.239, 7.48, 0.316], [4.858, 10.284, 2.296], [1.619, 10.284, 2.296], [6.478, 1.87, 2.296], [4.858, 4.675, 2.296], [3.239, 1.87, 2.296], [1.619, 4.675, 2.296], [6.478, 7.48, 2.296], [3.239, 7.48, 2.296], [0.0, 0.0, 2.929], [3.239, 11.219, 2.929], [1.619, 2.805, 2.929], [6.478, 5.61, 2.929], [4.858, 2.805, 2.929], [3.239, 5.61, 2.929], [1.619, 8.415, 2.929], [4.858, 8.415, 2.929], [0.01, 0.002, 4.904], [3.241, 11.208, 4.914], [1.62, 2.802, 4.907], [6.476, 5.603, 4.904], [4.848, 2.805, 4.908], [3.242, 5.621, 4.914], [1.611, 8.423, 4.911], [4.856, 8.418, 4.9], [4.873, 10.283, 5.532], [1.617, 10.288, 5.561], [6.472, 1.87, 5.523], [4.858, 4.673, 5.536], [3.233, 1.859, 5.536], [1.622, 4.674, 5.521], [6.469, 7.476, 5.52], [3.237, 7.5, 5.533], [6.449, 7.455, 7.492], [4.91, 10.276, 7.507], [6.457, 1.878, 7.498], [1.632, 4.671, 7.501], [3.232, 7.53, 7.514], [3.222, 1.837, 7.519], [4.858, 4.667, 7.523], [1.612, 10.291, 7.553], [3.238, 5.649, 8.078], [1.568, 8.395, 8.13], [3.286, 11.176, 8.127], [0.016, 5.603, 8.133], [4.836, 2.785, 8.128], [6.473, 0.039, 8.189], [4.875, 8.424, 8.188], [1.602, 2.795, 8.127], [3.265, 5.714, 10.061], [1.474, 8.392, 10.114], [3.35, 11.085, 10.114], [0.028, 5.546, 10.125], [4.887, 8.423, 10.16], [4.827, 4.679, 10.564], [1.589, 2.793, 10.097], [4.769, 2.793, 10.124], [1.638, 10.278, 10.55], [0.048, 0.107, 10.188], [3.199, 7.574, 10.73], [3.178, 1.78, 10.702], [1.682, 4.661, 10.734], [6.401, 7.389, 10.947], [5.003, 10.257, 10.961], [6.435, 1.978, 10.932], [2.755, 8.334, 13.231], [2.704, 1.021, 13.183], [2.586, 4.659, 13.204], [6.02, 6.618, 13.595], [5.825, 10.27, 13.653], [6.032, 2.745, 13.559], [1.936, 10.3, 14.785], [4.581, 4.654, 14.84], [1.968, 6.521, 14.928], [1.953, 2.801, 14.913], [4.551, 8.332, 15.035], [4.524, 1.033, 14.974], [0.463, 0.954, 16.059], [0.474, 4.657, 16.063], [0.508, 8.407, 16.096], [3.768, 10.31, 16.708], [3.751, 2.835, 16.773], [3.789, 6.487, 16.799], [1.295, 10.335, 17.837], [1.303, 2.818, 17.895], [1.295, 6.471, 17.892], [5.186, 0.967, 17.997], [5.195, 4.621, 17.991], [5.179, 8.435, 17.991], [2.74, 0.948, 19.113], [2.74, 4.649, 19.16], [2.69, 8.419, 19.06], [5.96, 10.305, 19.732], [6.002, 2.788, 19.799], [5.941, 6.535, 19.751], [1.921, 10.302, 20.86], [1.959, 2.779, 20.93], [1.928, 6.546, 20.878], [4.553, 0.935, 21.002], [4.571, 4.644, 21.004], [4.523, 8.437, 20.946], [0.524, 0.914, 22.156], [0.548, 4.683, 22.148], [0.496, 8.421, 22.049], [3.724, 10.268, 22.728], [3.796, 2.793, 22.806], [3.752, 6.564, 22.722], [1.287, 10.182, 23.913], [1.331, 2.798, 23.919], [1.295, 6.651, 23.906], [5.163, 0.845, 24.011], [5.168, 4.738, 23.995], [5.169, 8.43, 23.975], [2.674, 0.882, 25.1], [2.676, 4.722, 25.086], [2.797, 8.416, 25.122]]}}], "notes_on_the_results": {"notes": ["at electron barriers under 0.37 eV the Fermi level is inside r²SCAN's own conduction band, whose electrons may hold the barrier up", "the search could add or remove atoms at the chemical potentials given, as if from a reservoir, and the interface energy includes what that gained; had the two crystals been their only source, with pure elements left over, the same cells would give 1.17 J/m², or less if those elements reacted in turn"]}, "run_times": ["structure search with the learned potential PET-MAD, 2 runs (100 to 210 atoms): 506 to 890 s each on 16 vCPUs (AMD EPYC).", "r²SCAN relaxation in our DFT code (210 atoms): 875 s on 16 vCPUs (Intel Xeon).", "r²SCAN single point in our DFT code (210 atoms): 809 s on 16 vCPUs (AMD EPYC)."]}